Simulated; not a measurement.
{"formula": "Li2CuAs", "space_group": "P6_3/mmc", "property": "Bader charges", "method": {"name": "r²SCAN, with Bader's analysis of the density", "program": "our DFT code", "known_error": "In our tests on over 100 crystals, our DFT code's and VASP's mean charges of an element differed by 0.01 e in the median, and by about 0.3 e at most, in perchlorates, where our DFT code's match a calculation with all the electrons."}, "notes": ["A Bader charge is not an oxidation state: in a salt it's usually smaller, and in an alloy it also counts how the atoms share the space.", "Our own script averages the atoms' charges, and gives any maximum of the density on a bond between two like atoms of a non-metal or metalloid to those atoms.", "Electrons between the atoms, as in an electride, count as an atom's unless the density has a maximum there."], "caution": "The crystal's structure or ground state is in some doubt; see the notes after the results.", "values": {"mean_charges_e": {"Li": 0.86, "Cu": -0.15, "As": -1.57}, "mean_basin_volumes_Å3": {"Li": 3.6, "Cu": 19.1, "As": 32.9}}, "structure": {"cell": {"a": 4.153, "c": 7.927}, "sites": [["Li", "4f", "1/3", "2/3", 0.5861], ["Cu", "2b", 0, 0, 0.25], ["As", "2c", "1/3", "2/3", 0.25]], "relaxed_in": "r²SCAN", "starting_structure": "a calculated one from the Materials Project"}, "ground_state": {"method": "r²SCAN", "program": "our DFT code", "energy_above_hull_meV_per_atom": 0, "magnetic_order": "none"}, "notes_on_the_results": {"notes": ["The remaining notes are on the crystal's structure and ground state.", "Learned potentials relaxed some other structures of this formula and put them higher, and DFT didn't calculate them, so one may still be lower."]}, "run_times": {"this_property": ["Our DFT code, r²SCAN single point with Bader charges (8 atoms, 1,008 k-points): 12 s on 4 vCPUs (AMD EPYC)."]}}